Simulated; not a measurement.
{"step": "Ir(CH2CHCHCH2)(Cp)* → Ir(CH2CHCCH2)(Cp)* + H*", "covered_by": "CO*, 14 in the cell, or 7.7 a nm²", "abbreviations": {"Cp": "cyclopentadienyl, C5H5"}, "face": "Ir(211)", "about": "Part of a network of reactions for the thermal atomic layer deposition of Ir on itself. The slab was cut from the crystal at rev-vdW-DF2's lattice (a = 3.859 Å), and is 8.5 Å thick, with its lowest 50% of atoms held. It has (111) terraces three atoms wide, between (100) steps. In rev-vdW-DF2's tests of this slab with Cl, CO and an adatom, a finer k-mesh than the energies' moved an energy of adsorption by up to 0.008 eV (0.4%), a wider cell (where the site was the same) by 0.009 eV (0.5%), and more held layers by 0.02 eV (1.2%), where the percentages are of those energies' mean size.", "method": "Plane-wave PAW DFT in our DFT code. rev-vdW-DF2 made the structures and vibrations, from starts that learned potentials proposed, and r²SCAN+rVV10, optB88-vdW and RPBE are single points on those structures. optB88-vdW is close kin to rev-vdW-DF2, so their agreement shows little. RPBE has no dispersion, so it binds large fragments too weakly, to the slab and to each other. A star marks what is adsorbed. Energies are electronic, with no zero-point energy unless they say so. PET-MAD ran with D3 dispersion. The slab is Ir120, with its lowest 60 atoms held, in a cell of 1.82 nm² by 27.5 Å, with a dipole correction. Its k-mesh is 2×2 shifted for structures and 2×2 shifted for energies, which are extrapolated from a Gaussian smearing of 0.2 eV. Each energy had a search for lower electronic states. rev-vdW-DF2's also tested for a magnet, and the other methods have spin only where it found one. In a bond or a structure the slab's atoms are marked (s) and the layer's (l), and z is from the slab's highest atom under the layer alone. Atoms count as bonded within 1.22 times the sum of their covalent radii plus 0.1 Å, and hollows of different stacking aren't told apart. Wavenumbers are with the slab held still, so by the reduced mass the stretch of a bond to one of its atoms is too low, by up to about half where that atom is much the lighter. The layer is held still too, so the stretch of a heavy atom's bond to one of its light atoms can be several times too low. The layer's copies are spectators, and whatever the equation names is added to them. Every structure has that same count, which stay whole on the slab but are arranged anew, and its energy is taken against the layer alone, as its own search arranged it, which needn't be the lowest way. What is added can squeeze the spectators into the rest of a small cell, which can cost more than on a wide face at this coverage. Only a metal atom that is added, bare or in a complex, may bond to spectators, and not if one of its ligands is their like. Any other bond to one counts as another species, and so as another step. Whether such a layer would form, or last at a process's temperature, isn't tested here. Each reactant and product is at its lowest found, in a cell of its own with the whole layer. But Ir(CH2CHCHCH2)(Cp)* was sought by landing the free molecule, so a lower form may lie behind a barrier. A path may pass through such a form, and the values still count from the given one.", "the_layer_alone_in_rev-vdW-DF2": {"copies_by_their_bonds": {"C to 1 Ir": 14}}, "search": "The learned potential PET-MAD began 18 scans and 40 guesses with the bonds half made, tried tops in 64 further arrangements of the spectators, and refined the lowest. A further search put DFT's top on the clean face among the spectators. DFT tried only the lowest few paths, and a lower one may exist. Moves between sites, of the spectators too, are taken to be faster than the step.", "known_errors": ["Against 15 barriers of small molecules on Ru, Rh, Ir and NiAl, derived from measurements (three are those of functionals that match molecular beams, one of them RPBE), the mean absolute error was 0.41 eV (46% of the mean size) in rev-vdW-DF2, 0.50 (55%) in r²SCAN+rVV10, 0.35 (39%) in optB88-vdW and 0.16 (18%) in RPBE. On average rev-vdW-DF2 put the 7 from the gas 0.56 eV (77%) too low, the 5 splittings on the surface 0.29 eV (31%) too low and the 3 recombinations 0.28 eV (22%) too high. In rev-vdW-DF2, 29 differences between them of over 0.2 eV (0.87 on average) were 58% off, and 86% had the right sign. So rev-vdW-DF2 missed our pass mark (0.2 eV and 25%, with differences under 50% off and 85% right in sign). RPBE met it. Trends between faces are barely tested. No measured case had a halogen, a precursor or a large ligand, or was on Mo or a silicide.", "In all 26 whole reactions that were checked against tabulated enthalpies (of metal halides, carbonyls and RuO₄), all four methods put the way from the gaseous precursor to the film too far uphill, by a mean 1.6 to 1.9 eV a molecule (47% to 57% of the mean size). Their spread doesn't show this error, and how it's shared among the steps is unknown.", "That check is of clean faces. Among spectators only two values were checked, water's binding among O on Ru and CO's barrier to burning among O on Rh (with 0.44 of a layer, against the measured 0.5), and the mean absolute error was 0.18 eV (20% of the mean size) in rev-vdW-DF2, 0.33 (37%) in r²SCAN+rVV10, 0.18 (21%) in optB88-vdW and 0.27 (30%) in RPBE. These are too few for a pass.", "A lower arrangement may exist. A fragment that is no step's reactant has seldom had such a start.", "Of 161 random states and tops on covered faces, a search twice as long from another seed found one lower by over 0.1 eV for 29 (18%), by 1.12 eV at most, and only a higher one for 25. It found one for 1 of the 2 that had none.", "In 14 random cases with no spin in the narrower cells, VASP's r²SCAN+rVV10 gave the saddles' heights over their two ends within 0.008 eV of this program's on average (1.0% of their mean size), and 0.04 eV at worst."], "outcome": "The top is a saddle that was converged on DFT's forces, with a negative curvature along its mode. DFT relaxations from its two sides gave the structures before and after it. Those could stop at 0.05 eV/Å, so either may be a shelf and no true minimum.", "top_above_the_reactants_eV": {"covered": {"rev-vdW-DF2": 0.9, "r²SCAN+rVV10": 0.93, "optB88-vdW": 0.99, "RPBE": 0.84, "range": "0.15 eV, 16% of their mean size (0.09 eV without RPBE)"}, "clean": {"rev-vdW-DF2": 0.28, "r²SCAN+rVV10": 0.33, "optB88-vdW": 0.25, "RPBE": 0.28}}, "top_above_the_free_molecule_eV": {"covered": {"rev-vdW-DF2": -1.97, "r²SCAN+rVV10": -2.53, "optB88-vdW": -1.96, "RPBE": 1.4, "range": "3.93 eV, 200% of their mean size (0.57 eV without RPBE)", "signs": "differ, but only by RPBE's"}, "clean": {"rev-vdW-DF2": -4.18, "r²SCAN+rVV10": -4.78, "optB88-vdW": -4.05, "RPBE": -1.56}}, "rise_of_the_top_from_the_clean_face_eV": {"rev-vdW-DF2": 2.21, "r²SCAN+rVV10": 2.25, "optB88-vdW": 2.08, "RPBE": 2.96, "range": "0.88 eV, 37% of their mean size (0.17 eV without RPBE)", "signs": "agree"}, "entrance": "PET-MAD pressed the molecule through the layer onto the slab and lifted it off in several ways, and DFT relaxed only the highest point of the lowest one or two, with the height of its centre held and springs that keep its bonds from stretching far, which can raise it. A point whose layer then moved by over 0.8 Å is passed over, so the easiest way in may be lower. It lay 5.5 Å from the slab, and at 0.13 eV against the free molecule in rev-vdW-DF2. It was still 1.8 Å above the layer there, so that energy probably comes from bending the molecule or rearranging the layer, which weren't told apart. It may be a real cost of getting ready to bind, or may be the search's. The layer moved by up to 0.3 Å in that relaxation, so a point further in may lie higher.", "rates": {"about": "By transition-state theory, at kT/h over the highest in free energy of the top and the two sides, with no tunnelling, diffusion or count of equivalent paths. Where two fragments meet, a constant is per site, and is to be multiplied by both coverages. The adsorbate's atoms vibrate harmonically on a rigid slab, with imaginary modes and those under 50 cm⁻¹ raised to that, which understates the entropy of what is loosely bound. They leave out the layer's own vibrations and the entropy of its arrangements. The products apart have no energy here, so no rise to them is counted.", "°C": [200, 300, 400], "forward": {"rev-vdW-DF2_zero_point_change_to_the_top_eV": -0.18, "rev-vdW-DF2_prefactor_over_the_top_at_300_°C_per_s": "1.3e+13", "log10_rate_constant_per_s": {"rev-vdW-DF2": [5.3, 6.7, 7.8], "r²SCAN+rVV10": [5.1, 6.5, 7.6], "optB88-vdW": [4.4, 6.0, 7.1], "RPBE": [5.9, 7.3, 8.2], "range": [1.5, 1.3, 1.1], "range_without_RPBE": [0.9, 0.7, 0.7]}}, "from_the_gas": {"about": "Of an ideal gas that is trapped at every collision, and then either leaves or takes this step, on 15 sites a nm². It assumes a free way to where the path begins, which may be a ready hole in the layer, so the real chance may be orders of magnitude lower.", "collisions_per_site_and_s_at_10_Pa": [4600.0, 4200.0, 3800.0], "log10_chance_per_collision_if_the_way_in_is_free": {"rev-vdW-DF2": [0.0, 0.0, 0.0], "r²SCAN+rVV10": [0.0, 0.0, 0.0], "optB88-vdW": [0.0, 0.0, 0.0], "RPBE": [-20.3, -17.7, -15.8], "range": [20.3, 17.7, 15.8], "range_without_RPBE": [0.0, 0.0, 0.0]}}}, "in_rev-vdW-DF2": {"apart": {"Ir(CH2CHCHCH2)(Cp)*": "Ir to 3 Ir; C to 1 Ir (×2)"}, "along_the_path": {"before": {"eV_against_the_top_on_the_structures_mesh": -0.61, "parting_C5–H6_Å": 1.09, "bonded": "Ir to 3 Ir; C to 1 Ir (×3)"}, "top": {"eV_against_the_top_on_the_structures_mesh": 0.0, "parting_C5–H6_Å": 1.3, "bonded": "Ir to 2 Ir; C to 1 Ir (×3); H to 1 Ir"}, "after": {"eV_against_the_top_on_the_structures_mesh": -0.67, "parting_C5–H6_Å": 2.29, "bonded": "Ir to 3 Ir; C to 1 Ir (×3); H to 2 Ir"}}, "at_the_top": {"bonds_to_the_slab_Å": {"Ir1–Ir(s)": [2.62, 2.67], "C5–Ir(s)": [2.08], "H6–Ir(s)": [1.83], "C7–Ir(s)": [2.25], "C9–Ir(s)": [2.17]}, "own_bonds_Å": {"Ir1–C2": 2.13, "Ir1–C5": 2.21, "C2–C5": 1.45, "C5–H6": 1.3, "C5–C7": 1.49, "C7–C9": 1.42, "Ir1–C12": 2.22, "Ir1–C14": 2.29, "C12–C14": 1.43, "Ir1–C16": 2.29, "C14–C16": 1.43, "Ir1–C18": 2.22, "C16–C18": 1.44, "Ir1–C20": 2.2, "C12–C20": 1.44, "C18–C20": 1.43}, "bader_charge_e": 0.46, "bader_charges_e": {"Ir1": 0.41, "C2": -0.07, "C5": -0.24, "C7": -0.07, "C9": -0.1, "C12": -0.08, "C14": -0.06, "C16": -0.07, "C18": -0.07, "C20": -0.08}, "work_function_eV": {"the_layer_alone": 6.36, "with_it": 5.42}, "wavenumbers_cm-1": "248i 40 68 71 107 118 127 162 221 260 293 325 342 350 388 453 495 526 554 568 730 771 787 805 807 826 839 846 854 868 902 916 953 967 976 987 994 1027 1038 1042 1078 1102 1185 1234 1238 1332 1337 1347 1393 1402 1416 1437 1522 3018 3051 3054 3103 3136 3139 3146 3150 3166 3169", "to_the_nearest_spectators_Å": ["H8–O(l) 2.40", "H4–O(l) 2.42", "H10–C(l) 2.48"], "structure_Å": "Ir1 0.00 0.00 2.08; C2 2.06 -0.01 2.59; H3 2.27 -0.24 3.64; H4 2.59 0.87 2.22; C5 1.86 -1.13 1.70; H6 2.53 -0.75 0.65; C7 2.08 -2.59 1.92; H8 3.08 -2.88 2.23; C9 1.01 -3.50 2.12; H10 1.21 -4.41 2.68; H11 -0.01 -3.11 2.20; C12 -0.70 -0.31 4.16; H13 -0.03 -0.64 4.95; C14 -1.51 -1.15 3.34; H15 -1.59 -2.24 3.41; C16 -2.24 -0.32 2.43; H17 -2.94 -0.67 1.68; C18 -1.87 1.04 2.69; H19 -2.26 1.91 2.17; C20 -0.93 1.06 3.77; H21 -0.48 1.95 4.21; Ir(s) 0.91 -1.04 -0.15; Ir(s) 0.38 1.57 -0.05; Ir(s) 1.54 -3.67 0.02; O(l) 5.09 -4.20 2.19; O(l) 3.50 3.12 2.12; C(l) 2.52 -6.32 1.80"}}, "notes": ["The two faces' tops are bound in unlike ways, so their difference includes a change of path.", "In RPBE the reactant lies above the free molecule at this structure, so barriers and rates from that state mean little there."], "run_times": ["a search for a fragment's layers with the learned potential PET-MAD (196 atoms): 5,091 s on 16 vCPUs (AMD EPYC).", "anneals by molecular dynamics, and relaxations with a learned potential, and not DFT (148 atoms): 40 s on one shared H100.", "relaxations with a learned potential, and not DFT (148 atoms): 1 s on one shared H100.", "rev-vdW-DF2 relaxation of a slab in our DFT code, 4 runs (148 atoms): 504 to 1,521 s each on 16 vCPUs (AMD EPYC, Intel Xeon).", "rev-vdW-DF2 single point on a slab in our DFT code, with a search for lower electronic states, 4 runs (148 to 169 atoms): 121 to 772 s each on 16 vCPUs (AMD EPYC).", "a search for a fragment's poses with the learned potential PET-MAD (141 atoms): 1,799 s on 16 vCPUs (AMD EPYC).", "a search for a step's saddles with the learned potential PET-MAD, 3 runs (141 to 169 atoms): 975 to 3,407 s each on 16 vCPUs (AMD EPYC, Intel Xeon).", "a search for a fragment's poses among spectators with the learned potential PET-MAD (169 atoms): 2,028 s on 16 vCPUs (Intel Xeon).", "rev-vdW-DF2 search for a saddle and its ends in our DFT code, with the learned potential PET-MAD choosing the steps (169 atoms): 5,167 s on 16 vCPUs (Intel Xeon).", "r²SCAN+rVV10 single point on a slab in our DFT code, with a search for lower electronic states, 2 runs (148 to 169 atoms): 364 to 468 s each on 16 vCPUs (AMD EPYC, Intel Xeon).", "optB88-vdW single point on a slab in our DFT code, with a search for lower electronic states, 2 runs (148 to 169 atoms): 105 to 117 s each on 16 vCPUs (AMD EPYC).", "RPBE single point on a slab in our DFT code, with a search for lower electronic states, 2 runs (148 to 169 atoms): 102 to 139 s each on 16 vCPUs (AMD EPYC, Intel Xeon).", "rev-vdW-DF2 force constants of an adsorbate by finite differences in our DFT code, 4 runs (169 atoms): 1,550 to 4,233 s each on 16 vCPUs (AMD EPYC, Intel Xeon)."]}